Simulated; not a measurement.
{"formula": "SrNi2P2", "space_group": "I4/mmm", "property": "pair of antisites", "of": {"defect": "Ni and Sr on each other's sites", "ends_as": "another defect, in which an exchanged atom lies far from the site that it was given", "charge": 0}, "method": {"name": "r²SCAN supercell, relaxed in a fixed cell", "program": "dft", "known_error": "It wasn't checked against measurement; in our tests larger cells changed it by up to 0.52 eV, and may change it by more where the two atoms aren't neighbours or leave their sites."}, "notes": ["Two nearby atoms of unlike elements, from among Ni and Sr, were exchanged in a supercell of 60 atoms that repeats every 11.0 Å, and all atoms were relaxed in the fixed cell."], "caution": "Some of these results are doubtful; see the notes after them.", "values": {"energy_to_exchange_two_nearby_atoms_eV": 4.77}, "structure": {"cell": {"a": 3.888, "c": 11.101}, "sites": [["Sr", "2a", 0, 0, 0], ["Ni", "4d", 0, 0.5, 0.25], ["P", "4e", 0, 0, 0.3485]], "relaxed_in": "r²SCAN", "starting_structure": "a calculated one from the Materials Cloud three-dimensional crystals database, as copied in the data set Massive Atomic Diversity"}, "ground_state": {"method": "r²SCAN", "program": "dft", "energy_above_hull_meV_per_atom": 0, "magnetic_order": "none"}, "notes_on_the_results": {"notes": ["The pair is Ni–Sr (3.39 Å), whose exchange takes 4.77 eV.", "The exchanged Sr ends 1.3 Å and the exchanged Ni ends 1.7 Å from the site that it was given, so the energy is that of what the swap turns into, and not of a plain pair of antisites. The distances that shorten by 0.4 Å or more, to under 3.6 Å, are 1 Ni–Sr from 3.89 to 2.71 Å, 2 Ni–Sr from 3.39 to 2.75 Å, 1 Sr–Sr from 3.89 to 3.47 Å, 1 P–Sr from 3.22 to 2.79 Å, 2 Ni–P from 3.22 to 2.22 Å, 1 Ni–Sr from 3.89 to 3.16 Å and 11 more, which may include new bonds. In all, 3 Ni, 1 Sr and 3 P move by 0.8 to 1.7 Å.", "The final run's finer k-points lowered the swap's energy by 0.09 eV, which is included. A learned potential (PET-OMat) gave DFT its first guess. It also pushed the atoms around this pair to look for other minima, and the lowest that it reached in that way led DFT to the form that counts."]}, "run_times": {"this_property": ["The learned potential PET-OMat, relaxations of a supercell with an antisite pair (60 atoms, 1 defect position): 52 s on 16 vCPUs (AMD EPYC).", "r²SCAN relaxation in a fixed cell, 3 runs (60 atoms, 16 k-points): from 74 s (6 steps) to 3.5 min (9 steps) on 16 vCPUs, summing to 7.4 min.", "r²SCAN single point, 5 runs (60 atoms): from 59 s (16 k-points, spin-polarised) to 4.1 min (144 k-points) on 16 vCPUs, summing to 9.2 min.", "r²SCAN single point, 2 runs (5 atoms): 7 s (192 k-points) and 13 s (1,728 k-points) on 4 vCPUs.", "Together these used 4.7 vCPU-hours.", "Its runs, timed or not, include those on the perfect crystal."]}}